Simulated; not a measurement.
{"formula": "SnSeCl", "space_group": "P-1", "property": "orbital make-up of the electronic states", "method": {"name": "r²SCAN+rVV10, with Löwdin's projections of the states", "program": "our DFT code", "known_error": "In our tests on 61 crystals, our DFT code and VASP agreed within 0.05 eV on a centre and 1 point on a share nine times in ten, but another choice of orbitals often changes a share by 10 to 60% of itself, and typically moves a centre by 0.1 eV, or by 0.3 for an early metal's d and 0.7 for a metal's p."}, "notes": ["Our DFT code projects the states on free atoms' orbitals, made orthogonal by Löwdin's method, and our own script averages over energy, so counts and shares are approximate.", "A shell's centre is the mean energy of the middle 80% of its filled states, over all its element's atoms, and its marks are the means around their 10% and 90% points. Its count includes its share of the bonds, so a formally empty shell has one too.", "Energies are from the valence-band top, and states are counted down to −17 eV. A shell may have gaps between its marks, so its centre is a mean and needn't be a level. Weight in a distant band can pull a mark far out, and the centre too.", "The shares of the highest filled and the lowest empty state are means over any states that are degenerate with them. Those within 0.3 eV can differ, since a flatter band nearby can outweigh that state.", "The rest of the states lies in shells that aren't named, such as most elements' outer s, or in no orbital, as between the atoms.", "These states are calculated without spin–orbit coupling, which would split Se 4p and Sn 5p.", "The remaining notes are on the crystal's structure and ground state.", "The gap in r²SCAN+rVV10 is typically 20 to 30% too narrow, by our tests."], "caution": "The crystal's structure or ground state is in some doubt; see the notes after the results.", "values": {"filled_shells": {"Sn 5s": {"electrons_per_atom": 1.6, "centre_eV": -6.2, "lower_mark_eV": -11.6, "upper_mark_eV": -0.8}, "Sn 5p": {"electrons_per_atom": 1.7, "centre_eV": null, "lower_mark_eV": null, "upper_mark_eV": -1.4}, "Se 4p": {"electrons_per_atom": 4.4, "centre_eV": -2.33, "lower_mark_eV": -5.4, "upper_mark_eV": -0.5}, "Cl 3p": {"electrons_per_atom": 5.4, "centre_eV": -3.09, "lower_mark_eV": -5.2, "upper_mark_eV": -1.9}}, "shares_within_0.3_eV_of_the_valence_band_top_percent": {"Se 4p": 59, "Sn 5s": 21, "Cl 3p": 9, "Sn 5p": 9, "the rest": 2}, "shares_within_0.3_eV_of_the_conduction_band_bottom_percent": {"Se 4p": 42, "Sn 5s": 33, "Sn 5p": 10, "Cl 3p": 9, "the rest": 6}, "shares_of_the_highest_filled_state_percent": {"Se 4p": 61, "Sn 5s": 21, "Cl 3p": 9, "Sn 5p": 7, "the rest": 2}, "shares_of_the_lowest_empty_state_percent": {"Se 4p": 39, "Sn 5s": 31, "Sn 5p": 14, "Cl 3p": 8, "the rest": 7}}, "structure": {"cell": {"a": 7.302, "b": 6.561, "c": 8.476, "alpha": 105.96, "beta": 104.14, "gamma": 88.66}, "sites": [["Sn", "2i", 0.2137, 0.1215, 0.1011], ["Sn", "2i", 0.2849, 0.5236, 0.6328], ["Se", "2i", 0.1121, 0.7289, 0.9682], ["Se", "2i", 0.4157, 0.1955, 0.3931], ["Cl", "2i", 0.0778, 0.7056, 0.4344], ["Cl", "2i", 0.3848, 0.2231, 0.9259]], "relaxed_in": "r²SCAN+rVV10", "starting_structure": "a calculated one from the Alexandria database"}, "ground_state": {"method": "r²SCAN+rVV10", "program": "our DFT code", "energy_above_hull_meV_per_atom": 93, "magnetic_order": "none"}, "notes_on_the_results": {"notes": ["Part of Sn 5p lies far down, among the s bands, which pull its lower mark down to −13.8 eV, and can pull its centre too, which comes out at −4.93 eV, so neither is given as a value.", "The remaining notes are on the crystal's structure and ground state.", "The crystal's relaxation moved far from the starting structure."]}, "run_times": {"this_property": ["Our DFT code, r²SCAN+rVV10 single point with density of states (12 atoms, 4×4×4 k-mesh, 504-point k-mesh for the density of states): 74 s on 16 vCPUs (Intel Xeon)."]}}